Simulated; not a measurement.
{"formula": "CuZnRuO4", "space_group": "Imma", "property": "Mössbauer parameters", "of": {"nucleus": "99Ru"}, "method": {"name": "r²SCAN", "program": "dft", "known_error": "In our tests its isomer shifts missed 11 measured ones by 0.06 mm/s on average, of a range of 1.9."}, "notes": ["The parameters are for atoms at rest. Velocities are for the γ ray of 89.4 keV. They are calculated without the U, on the structure and in the magnetic order that r²SCAN+U gave. The coupling is eQVzz, for the excited level's tabulated quadrupole moment Q of +231 mb (Stone, IAEA, INDC(NDS)-0833, 2021).", "The hyperfine field rests on the calculated magnetic order, leaves out its orbital and dipolar parts, which can be as large, and isn't given as a value. In our tests on two oxides, with parallel spins, it was 0.9 and 2.9 times the measured one.", "The isomer shift is against Ru metal, from the density at the nucleus by a straight line that is fitted to the measured shifts of 11 sites. Four of those are complex ions, which we calculated in salts of our own choice. We haven't compared this nucleus's calculated couplings with measured ones.", "The gradients are those of the magnetic state, whose order, uneven filling of the orbitals or slight distortion can give a site a gradient or an asymmetry that the structure's symmetry forbids.", "The gradient at Ru depends on how its open d shell is filled, which spin–orbit coupling, left out here, can change. In our tests on four salts of Fe with nearly degenerate d orbitals, the splittings were mostly 1.6 to 3 times too large.", "The remaining notes are on the crystal's structure and ground state.", "r²SCAN+U can choose the wrong magnetic order, or give one to a crystal that really has none.", "Where Cu is beyond divalent, the gap and the moments can be false: r²SCAN with a U gave both to LaCuO₃, whose films are paramagnetic metals (Wang et al., arXiv:2504.07369, 2025)."], "caution": "The crystal's structure or ground state is in some doubt; see the notes after the results.", "values": {"sites": {"Ru": {"isomer_shift_mm_per_s": -0.28, "quadrupole_coupling_mm_per_s": 0.95, "Vzz_1e21_V_per_m2": 12.3, "asymmetry": 0.74, "Vzz_axis": "at 25° to its shortest bond (to O)", "contact_hyperfine_field_T": null}}}, "structure": {"cell": {"a": 5.77, "b": 5.831, "c": 9.111}, "sites": [["Cu", "4c", 0.25, 0.25, 0.25], ["Zn", "4e", 0, 0.25, 0.6539], ["Ru", "4a", 0, 0, 0], ["O", "8h", 0, 0.0251, 0.2203], ["O", "8i", 0.2354, 0.25, 0.9819]], "relaxed_in": "r²SCAN+U (U = 3 eV on Cu)", "starting_structure": "a calculated one from the Alexandria database"}, "ground_state": {"method": "r²SCAN+U", "program": "dft", "energy_above_hull_meV_per_atom": 43, "magnetic_order": "ferrimagnetic"}, "notes_on_the_results": {"notes": ["At Ru the calculation gives a contact hyperfine field of −29.2 T, counted as positive along the crystal's net spin moment.", "By Löwdin's projections, Ru's d orbitals hold 6.21 electrons, and dxy + dx²−y² − (dxz + dyz)/2 − dz² is +0.39, with z along the axis of Vzz. These counts move charge from anions to cations, so they compare only between sites with like neighbours, and to about 0.03 electron. A positive imbalance makes Vzz more positive, but uneven p orbitals, which aren't counted, often outweigh it.", "The remaining notes are on the crystal's structure and ground state.", "In its magnetic order, a distortion strains the crystal by up to 0.3% and shifts atoms by up to 0.03 Å, which is averaged out in the structure that is given.", "The electrons with a U may settle in several states, and this is the lowest that a search found in this cell.", "The crystal has moments on Ru, which has no U, and in our tests on such compounds so narrow a gap in r²SCAN+U was typically a seventh of HSE06's.", "The ground state leaves out spin–orbit coupling, which is strong on Ru, and can change or remove the moments, and with them the order and any gap."]}, "run_times": {"this_property": ["r²SCAN single point (14 atoms, 4×4×4 k-mesh, spin-polarised): 42 s on 4 vCPUs (AMD EPYC).", "r²SCAN single point, 2 runs (14 atoms, 245 k-points, spin-polarised): 23 to 27 s each on 16 vCPUs (AMD EPYC).", "r²SCAN single point with electric field gradients (14 atoms, 245 k-points, spin-polarised): 24 s on 16 vCPUs (AMD EPYC).", "Together these used 23 vCPU-minutes."]}}